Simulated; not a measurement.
{"formula": "Mg2Pd3Bi2", "space_group": "R3m", "property": "orbital make-up of the electronic states", "method": {"name": "r²SCAN, with Löwdin's projections of the states", "program": "our DFT code", "known_error": "In our tests on 61 crystals, our DFT code and VASP agreed within 0.05 eV on a centre and 1 point on a share nine times in ten, but another choice of orbitals often changes a share by 10 to 60% of itself, and typically moves a centre by 0.1 eV, or by 0.3 for an early metal's d and 0.7 for a metal's p."}, "notes": ["Our DFT code projects the states on free atoms' orbitals, made orthogonal by Löwdin's method, and our own script averages over energy, so counts and shares are approximate.", "A shell's centre is the mean energy of the middle 80% of its filled states, over all its element's atoms, and its marks are the means around their 10% and 90% points. Its count includes its share of the bonds, so a formally empty shell has one too.", "Energies are from the Fermi level, and states are counted down to −12 eV, or −17 for Bi 6s and Bi 6p. A shell may have gaps between its marks, so its centre is a mean and needn't be a level. Weight in a distant band can pull a mark far out, and the centre too.", "Densities of states are of both spins, and are converged to about 5%, except beside narrow peaks and in dips. Those at the Fermi level are averaged over about 0.1 eV, so beside a steep edge they take in its tail.", "The rest of the states lies in shells that aren't named, such as most elements' outer s, or in no orbital, as between the atoms. Most metals' empty p shells aren't projected on, so their neighbours' counts and shares take in part of that weight.", "These states are calculated without spin–orbit coupling, which would split Bi 6p."], "structure": {"cell": {"a": 4.65, "c": 22.575}, "sites": [["Mg", "3a", 0, 0, 0], ["Mg", "3a", 0, 0, 0.4927], ["Pd", "3a", 0, 0, 0.1232], ["Pd", "3a", 0, 0, 0.6203], ["Pd", "3a", 0, 0, 0.8711], ["Bi", "3a", 0, 0, 0.25], ["Bi", "3a", 0, 0, 0.744]], "relaxed_in": "r²SCAN", "starting_structure": "a calculated one from the Open Quantum Materials Database"}, "values": {"filled_shells": {"Pd 4d": {"electrons_per_atom": 9.5, "centre_eV": -3.18, "lower_mark_eV": -4.6, "upper_mark_eV": -1.8}, "Bi 6s": {"electrons_per_atom": 1.8, "centre_eV": -11.34, "lower_mark_eV": -12.2, "upper_mark_eV": -4.6}, "Bi 6p": {"electrons_per_atom": 3.8, "centre_eV": -3.51, "lower_mark_eV": -5.8, "upper_mark_eV": -0.6}}, "states_at_the_fermi_level_per_eV_per_atom": 0.37, "mean_states_per_eV_per_atom_in_ranges_from_the_fermi_level": {"−1.5 to 0 eV": 0.42, "−0.3 to 0 eV": 0.4, "0 to 0.3 eV": 0.35, "0 to 1.5 eV": 0.22}, "shares_at_the_fermi_level_percent": {"Bi 6p": 50, "Pd 4d": 29, "Bi 6s": 3, "the rest": 18}, "states_at_the_fermi_level_per_eV_per_atom_of_its_element": {"Pd 4d": 0.25, "Bi 6s": 0.035, "Bi 6p": 0.64}}, "ground_state": {"method": "r²SCAN", "program": "our DFT code", "energy_above_hull_meV_per_atom": 40, "magnetic_order": "none"}, "notes_on_the_results": {"notes": ["Within 1.5 eV of the Fermi level the density of states, per eV and atom and averaged over about 0.1 eV, is highest (0.56) at −0.75 eV. Within 1.5 eV of the Fermi level it is lowest (0.13) at +1.00 eV."]}, "run_times": {"this_property": ["Our DFT code, r²SCAN single point with density of states (7 atoms, 9×9×9 k-mesh, 17×17×17 k-mesh for the density of states): 40 s on 16 vCPUs (AMD EPYC)."]}}